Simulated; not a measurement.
{"formula": "BaTiS3", "space_group": "P2_1/m", "property": "spin–orbit splittings at the band edges", "method": {"name": "r²SCAN with spin–orbit coupling", "program": "dft", "known_error": "In our tests on 11 semiconductors with no atom heavier than tellurium, r²SCAN's split-off energies were typically 5% under the measured ones (in Carrier and Wei, arXiv:cond-mat/0403409), while its gaps are usually too narrow, and its spin splittings have had only one test against measurement (Sakano et al., arXiv:1205.3005)."}, "notes": ["The bands, and so the gap, were made self-consistent with spin–orbit coupling, with no atom moved.", "The crystal has an inversion, which with time reversal keeps every level twofold, so no band's spins are split.", "Coordinates of k are in the reciprocal axes of the conventional cell.", "The remaining notes are on the crystal's structure and ground state.", "The gap in r²SCAN+rVV10 is typically 20 to 30% too narrow, by our tests."], "caution": "The crystal's structure or ground state is in some doubt; see the notes after the results.", "structure": {"cell": {"a": 6.195, "b": 6.494, "c": 6.13, "beta": 100.67}, "sites": [["Ba", "2e", 0.1512, 0.25, 0.3205], ["Ti", "2e", 0.5795, 0.25, 0.9421], ["S", "2e", 0.8876, 0.25, 0.8094], ["S", "4f", 0.3661, 0.5117, 0.7479]], "relaxed_in": "r²SCAN+rVV10", "starting_structure": "a calculated one from the Alexandria database"}, "values": {"r²SCAN_gap_without_the_coupling_eV": 1.2, "r²SCAN_gap_with_the_coupling_eV": 1.2, "valence_top_at": "near k = (0.35, 0, −0.48)", "conduction_bottom_at": "zone-boundary point k = (0, 0, 0.5)", "valence_spin_splitting_meV": 0, "valence_spin_splitting_coefficient_α_eV_Å": 0, "conduction_spin_splitting_meV": 0, "conduction_spin_splitting_coefficient_α_eV_Å": 0}, "measured": ["Measured on BaTiS3 (hexagonal room-temperature phase, P63cm): band gap 0.3 eV (300 K, scanning tunnelling spectroscopy).", "Measured on BaTiS3 (quasi-1D hexagonal, P63cm): band gap 0.35 eV (polarised infrared transmission)."], "ground_state": {"method": "r²SCAN+rVV10", "program": "dft", "energy_above_hull_meV_per_atom": 37, "magnetic_order": "none"}, "notes_on_the_results": {"notes": ["Without the coupling, neither edge is a threefold level that lies clear of the other bands, so no split-off energy is given.", "The remaining notes are on the crystal's structure and ground state.", "The crystal lies 37 meV per atom above another structure of this formula, one from Alexandria in space group Cc.", "Another structure of this formula, one from the Materials Project in space group P6_3/mmc, lies 26 meV per atom below the crystal."]}, "run_times": {"this_property": ["r²SCAN single point, 2 runs (10 atoms): 8 s (36 k-points) and 16 s (150 k-points) on 4 vCPUs (AMD EPYC).", "r²SCAN single point with band energies (10 atoms, 36 k-points, bands at 97 k-points): 6 s on 16 vCPUs (AMD EPYC).", "r²SCAN single point with band energies, 2 runs (10 atoms, 36 k-points): 9 s (bands at 10 k-points) and 11 s (bands at 32 k-points) on 4 vCPUs (AMD EPYC).", "r²SCAN+SOC single point with band energies (10 atoms, 36 k-points, with a search for the band edges over many further k-points): 11 s on 16 vCPUs (AMD EPYC).", "Together these used 7.5 vCPU-minutes."]}}